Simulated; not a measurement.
{"formula": "ScPt6Zn5", "space_group": "Cmmm", "property": "optical response and colour of a metal", "method": {"name": "r²SCAN", "program": "dft", "known_error": "In our tests on 21 metals, its reflectance near 633 nm missed the measured one by 4 percentage points in the median, but by 19 to 28 in copper, TiN and AuAl₂, and in an earlier test by 38 in VN."}, "notes": ["The spectrum is that of independent particles, without local fields or spin–orbit coupling. The free electrons' damping isn't calculated, but taken as 0.1 eV. The transitions between bands are smeared by 0.1 eV, and their lifetimes, which would smooth peaks and dips, are left out.", "A reflectance is a flat surface's at normal incidence, and the colour is that of its mirror reflection in daylight. They and ε are means over polarisations. The film is free-standing and has that mean ε, and the sunlight is AM1.5G. The sphere is far smaller than the wavelength, and a value for a range is a mean over photon energy.", "The lowest plasmon is taken as the first energy at which ε₁ rises through zero with an ε₂ under 2, or under 5 if that zero is sharp. The strongest peak of energy loss can lie far higher. Over 8 eV ε₁ often grazes zero, so the plasmon can be many eV wide, and another zero could have counted. Its energy hasn't been tested against measurement."], "values": {"unscreened_plasma_energy_of_free_electrons_eV": 5.67, "least_unscreened_plasma_energy_over_polarisations_eV": 4.53, "polarisation_of_plasmon_and_onset": "along c", "lowest_plasmon_eV": 12.66, "interband_onset_eV": null, "reflectance_percent": {"450 nm": 52, "550 nm": 51, "633 nm": 52, "650 nm": 54}, "permittivity_at_633_nm": {"ε1": -0.03, "ε2": 17}, "interband_ε2": {"0.5 eV": 51, "0.75 eV": 29, "1 eV": 26, "1.25 eV": 23, "1.5 eV": 18, "2 eV": 16, "3 eV": 14, "5 eV": 8.1}, "plasmonic_quality_−ε1/ε2_at_633_nm": 0.0, "colour_CIELAB": {"L*": 77, "a*": 0, "b*": -1, "C*": 1}, "sunlight_absorbed_by_an_opaque_piece_percent": 39, "daylight_through_a_10_nm_film_percent": 25, "width_of_hyperbolic_range_eV": 0.0, "absorption_of_a_small_sphere_in_water_um2_per_um3": {"400 to 700 nm": 16, "700 to 1350 nm": 5.4}, "mean_interband_ε2_from_800_to_2500_nm": 27}, "structure": {"cell": {"a": 4.063, "b": 12.209, "c": 7.085}, "sites": [["Sc", "2a", 0, 0, 0], ["Pt", "4l", 0, 0.5, 0.2568], ["Pt", "8n", 0, 0.1685, 0.2564], ["Zn", "2d", 0, 0, 0.5], ["Zn", "4i", 0, 0.3293, 0], ["Zn", "4j", 0, 0.3355, 0.5]], "relaxed_in": "r²SCAN", "starting_structure": "a calculated one from the Alexandria database"}, "ground_state": {"method": "r²SCAN", "program": "dft", "energy_above_hull_meV_per_atom": 10, "magnetic_order": "none"}, "notes_on_the_results": {"notes": ["The free electrons' plasma energy is 5.67 eV (5.1 along a, 4.5 along b and 7.0 along c). The plasmon is given for light polarised along c, where the crystal conducts best. With the transitions between bands, the lowest plasmon lies at 12.66 eV, where that polarisation's ε₁ rises through zero and ε₂, with the free electrons' part, is 2.0.", "For light polarised along c, the ε₂ of the transitions between bands is already over 1 at 0.3 eV, the lowest energy that is looked at, so no onset is given. A clear window, in which it stays under 1 just above the plasmon, is looked for only where the plasmon lies under 5 eV.", "At 633 nm, by axis, ε is 4.3 + 17i along a, 0.64 + 22i along b and −5.0 + 11i along c. Depending on the polarisation, it reflects 47% along a, 55% along b and 55% along c, a contrast of 8 points.", "The absorption of a small sphere of it in water has no strong, clear peak between 0.5 and 5 eV, but rises to 58 μm² per μm³ by 5 eV. The sphere's plasmon needs ε₁ near −3.5 and a small ε₂.", "From 1.12 eV to 2.68 eV, ε₁ is negative for one polarisation and positive for another, and that is the widest of several such stretches. But to count as hyperbolic it has to be larger in size than ε₂ in both, and no such range is 0.05 eV wide. Within that stretch it comes nearest at 2.00 eV, where ε is 4.5 + 18i along a, 0.55 + 21i along b and −4.1 + 12i along c."]}, "run_times": {"this_property": ["r²SCAN single point with independent-particle optics (12 atoms, 324 k-points, 181 bands, k·p interpolation between the k-points): 2.4 min on 4 vCPUs (Intel Xeon)."]}}